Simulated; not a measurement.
{"material": "HfH₂ on β-Ga₂O₃(001)", "family": "contacts to zinc oxide and gallium oxide", "design": {"semiconductor": "beta-Ga2O3", "face": "(001)", "contact": "HfH2"}, "name": "HfH₂ on β-Ga₂O₃(001)", "semiconductor": "beta-Ga2O3", "semiconductor_face": "(001)", "contact": "HfH2", "contact_structure": "relaxed from COD 2310961", "contact_space_group": "I4/mmm", "spin": "none, so any magnetic order is left out", "terminating_element": null, "segregated_element": null, "method": "Periodic cells of alternating semiconductor and contact, each with two interfaces and its own orientation of the contact, which takes the strain. The learned potential PET-MAD chose each cell's endings and arrangement. The DFT code then relaxed all but the semiconductor's middle in r²SCAN (PAW, 480 eV). A barrier joins r²SCAN's Fermi level to the bulk's HSE06 band edges through the electrostatic potential in that middle. It and the interface energy are means of the cell's two interfaces. The interface energy is against the bulk semiconductor and the strained contact, whose strain energy is the learned potential's, at the chemical potentials given, which are in the middle of any range that is left free, and against the pure element for any added atoms. That with no reservoir has each cell at the potentials that favour it least, of those that the two crystals allow. A relaxation has settled once its forces are under 0.12 eV/Å and the next step promises under 0.03 eV, or once they are under 0.35 eV/Å and two steps have gained under 0.03 eV.", "check_against_measurements": {"summary": "This method failed its comparison with measurements on such contacts. Against published electron barriers of 28 contacts on ZnO and β-Ga₂O₃, it was 0.57 eV off (root mean square), and 0.28 eV too low on average. The difference between two contacts was 0.75 eV off, which is worse than the 0.25 eV of predicting none, as it makes barriers vary with the metal far more than measured ones do. Compounds and interface energies are unchecked. That comparison came before the search was made to favour stoichiometric faces, and a rerun of most of its cases was still worse than predicting none. The calculated gaps of ZnO and β-Ga₂O₃ are only 2.50 and 4.19 eV, against a measured 3.35 (as quoted in Allen's thesis, University of Canterbury, 2008) and 4.88 (as quoted by Mock et al., Physical Review B 96, 245205, 2017), so hole barriers are probably too low. So these values are this method's, and aren't known to be a real contact's.", "properties": {}}, "notes": ["every interface is clean and at 0 K; the search lets the outer 3 to 4 Å of each crystal mix, which for a reactive metal can take up most or all of the contact, as that may be only 11 Å thick", "the search is short and can miss the lowest arrangement, and the barriers have no image lowering or band bending", "the k-mesh is shifted to leave out the zone's centre, so states at a band's very edge aren't sampled; a negative barrier means that the Fermi level lies in the band, and its size is rough", "in choosing the cells, any more or less O than a stoichiometric face has was priced at whichever end of the semiconductor's range of chemical potentials favours it least"], "caution": "Some of these results are doubtful; see the notes after them.", "electron_barrier_eV": -0.02, "hole_barrier_eV": 4.2, "hse06_band_gap_eV": 4.19, "interface_energy_J_per_m2": -1.99, "interface_energy_with_no_reservoir_J_per_m2": 0.45, "values_are": "means over the cells", "cells_without_a_result": 0, "barrier_standard_error_eV": 0.16, "barrier_standard_error_is": "from the 0.27 eV by which such a contact's cells usually scatter", "chemical_potentials_against_the_elements_eV": {"Ga": -2.61, "O": -1.74, "Hf": -0.8, "H": -0.4}, "cells": [{"contact_face": "(101)", "contact_strains_percent": [0.4, -3.2], "area_angstrom2": 55.9, "formula": "H50Ga48Hf30O80", "electron_barrier_eV": -0.03, "hole_barrier_eV": 4.21, "interface_energy_J_per_m2": -2.05, "k_mesh": [4, 4, 1], "largest_force_eV_per_angstrom": 0.447, "relaxation_settled": false, "thickest_mixed_layer_angstrom": 0.0, "contact_atoms": 80, "contact_atoms_over_3.6_angstrom_from_the_semiconductors": 48, "structure_from_the_learned_potential": {"lattice_angstrom": [[-1.519, 6.128, 0.0], [-9.115, 0.0, 0.0], [-1.985, 0.107, 37.295]], "species": ["H", "H", "H", "H", "H", "H", "H", "H", "H", "H", "H", "H", "Hf", "Hf", "Hf", "Hf", "Hf", "Hf", "H", "H", "O", "O", "O", "O", "O", "O", "O", "Ga", "Ga", "Ga", "O", "O", "O", "Ga", "Ga", "Ga", "O", "O", "O", "O", "O", "O", "Ga", "Ga", "Ga", "O", "O", "O", "Ga", "Ga", "Ga", "O", "O", "O", "O", "O", "O", "Ga", "Ga", "Ga", "O", "O", "O", "Ga", "Ga", "Ga", "O", "O", "O", "O", "O", "O", "Ga", "Ga", "Ga", "O", "O", "O", "Ga", "Ga", "Ga", "O", "O", "O", "O", "O", "O", "Ga", "Ga", "Ga", "O", "O", "O", "Ga", "Ga", "Ga", "O", "O", "O", "O", "O", "O", "Ga", "Ga", "Ga", "O", "O", "O", "Ga", "Ga", "Ga", "O", "O", "O", "O", "O", "O", "Ga", "Ga", "Ga", "O", "O", "O", "Ga", "Ga", "Ga", "O", "O", "O", "O", "O", "O", "Ga", "Ga", "Ga", "O", "O", "O", "Ga", "Ga", "Ga", "O", "O", "O", "O", "O", "O", "O", "Hf", "H", "Hf", "Hf", "Hf", "Hf", "Hf", "H", "H", "H", "H", "H", "H", "H", "H", "H", "H", "H", "Hf", "Hf", "Hf", "Hf", "Hf", "Hf", "H", "H", "H", "H", "H", "H", "H", "H", "H", "H", "H", "H", "Hf", "Hf", "Hf", "Hf", "Hf", "Hf", "H", "H", "H", "H", "H", "H", "H", "H", "H", "H", "H", "H", "Hf", "Hf", "Hf", "Hf", "Hf", "Hf"], "cartesian_positions_angstrom": [[-8.416, 3.061, -15.24], [-5.122, 2.066, -15.24], [-2.592, 4.107, -15.216], [-7.662, 0.015, -15.084], [-5.904, 5.152, -15.077], [-1.851, 1.011, -15.064], [-6.458, 3.619, -13.879], [-9.756, 4.543, -13.843], [-3.108, 2.286, -13.832], [-9.013, 1.213, -13.732], [-5.735, 0.238, -13.695], [-4.04, 5.501, -13.678], [-5.134, 2.145, -13.291], [-8.444, 3.045, -13.283], [-2.593, 4.097, -13.262], [-1.69, 1.004, -12.796], [-5.908, 5.268, -12.655], [-7.52, -0.022, -12.617], [-3.698, 0.984, -12.514], [-1.864, 5.678, -12.42], [-6.974, 1.913, -12.385], [-1.252, 3.042, -12.015], [-4.486, 3.74, -11.956], [-7.738, 4.364, -11.83], [-1.589, 0.378, -10.787], [-6.075, 5.999, -10.689], [-7.652, 0.04, -10.637], [-7.537, 3.417, -10.124], [-1.456, 3.221, -10.082], [-4.53, 3.357, -10.077], [-6.048, 2.352, -9.951], [-3.052, 2.343, -9.908], [-8.992, 2.355, -9.851], [-3.067, 0.435, -9.547], [-9.154, 0.442, -9.514], [-6.08, 0.423, -9.5], [-1.568, 4.662, -8.933], [-4.522, 4.705, -8.849], [-7.59, 4.689, -8.799], [-4.558, 0.629, -8.156], [-1.509, 0.623, -8.147], [-7.597, 0.605, -8.12], [-3.038, 4.844, -7.416], [-9.107, 4.859, -7.392], [-6.08, 4.861, -7.385], [-6.077, 2.936, -7.184], [-3.037, 2.926, -7.171], [-9.122, 2.944, -7.154], [-7.6, 1.953, -6.804], [-4.561, 1.953, -6.8], [-1.518, 1.945, -6.794], [-1.524, 5.196, -6.292], [-7.591, 5.224, -6.266], [-4.554, 5.211, -6.283], [-7.597, 1.486, -5.05], [-4.558, 1.482, -5.051], [-1.52, 1.471, -5.045], [-1.519, 4.751, -4.484], [-7.596, 4.751, -4.484], [-4.557, 4.751, -4.484], [-9.115, 3.757, -4.196], [-6.076, 3.757, -4.196], [-3.038, 3.757, -4.196], [-9.115, 1.848, -3.866], [-6.076, 1.848, -3.866], [-3.038, 1.848, -3.866], [-1.519, 6.085, -3.178], [-7.596, 6.085, -3.178], [-4.557, 6.085, -3.178], [-7.596, 2.013, -2.462], [-4.557, 2.013, -2.462], [-1.519, 2.013, -2.462], [-7.596, 0.123, -1.775], [-4.557, 0.123, -1.775], [-1.519, 0.123, -1.775], [-9.115, 4.341, -1.445], [-6.076, 4.341, -1.445], [-3.038, 4.341, -1.445], [-7.596, 3.348, -1.156], [-4.557, 3.348, -1.156], [-1.519, 3.348, -1.156], [-9.115, 0.476, -0.616], [-6.076, 0.476, -0.616], [-3.038, 0.476, -0.616], [-7.596, 2.88, 0.616], [-4.557, 2.88, 0.616], [-1.519, 2.88, 0.616], [-9.115, 0.008, 1.156], [-6.076, 0.008, 1.156], [-3.038, 0.008, 1.156], [-9.115, 5.143, 1.445], [-6.076, 5.143, 1.445], [-3.038, 5.143, 1.445], [-9.115, 3.233, 1.775], [-6.076, 3.233, 1.775], [-3.038, 3.233, 1.775], [-9.115, 1.343, 2.462], [-6.076, 1.343, 2.462], [-3.038, 1.343, 2.462], [-7.596, 3.399, 3.178], [-4.557, 3.399, 3.178], [-1.519, 3.399, 3.178], [-7.596, 1.509, 3.866], [-4.557, 1.509, 3.866], [-1.519, 1.509, 3.866], [-9.115, 5.727, 4.196], [-6.076, 5.727, 4.196], [-3.038, 5.727, 4.196], [-7.596, 4.734, 4.484], [-4.557, 4.734, 4.484], [-1.519, 4.734, 4.484], [-9.114, 1.877, 5.043], [-6.074, 1.888, 5.077], [-3.04, 1.89, 5.047], [-7.587, 4.331, 6.333], [-4.574, 4.299, 6.32], [-1.52, 4.312, 6.283], [-9.124, 1.36, 6.762], [-3.027, 1.382, 6.766], [-6.069, 1.397, 6.809], [-1.528, 0.411, 7.173], [-7.587, 0.442, 7.211], [-4.547, 0.463, 7.247], [-3.019, 4.649, 7.406], [-9.144, 4.658, 7.427], [-6.081, 4.678, 7.463], [-9.152, 2.737, 8.034], [-3.002, 2.734, 8.094], [-6.068, 2.68, 8.278], [-1.518, 4.809, 8.883], [-4.655, 4.756, 8.912], [-7.516, 4.757, 8.984], [-7.714, 2.783, 9.304], [-4.412, 2.864, 9.398], [-1.547, 2.911, 9.531], [-1.55, 0.958, 9.918], [-7.639, 0.963, 9.946], [-4.577, 1.064, 10.04], [-4.587, 6.112, 10.171], [-7.623, 6.148, 10.219], [-1.553, 6.057, 10.344], [-9.06, 3.15, 10.534], [-3.084, 3.373, 10.653], [-1.207, 4.759, 11.935], [-4.497, 5.495, 11.951], [-6.828, 3.292, 12.072], [-6.182, 0.082, 12.12], [-0.303, 1.099, 12.274], [-8.858, 3.055, 12.504], [-3.755, 2.018, 12.538], [-3.05, 3.904, 12.722], [-6.268, 5.008, 13.274], [-5.612, 1.921, 13.283], [-2.254, 0.932, 13.322], [-9.592, 6.069, 13.419], [-1.593, 2.807, 13.68], [-4.809, 3.688, 13.819], [-8.225, 4.561, 13.849], [-7.558, 1.802, 13.886], [-2.501, 5.596, 13.901], [-9.987, 4.781, 14.904], [-2.974, 4.045, 15.137], [-8.792, 3.036, 15.18], [-5.494, 2.021, 15.264], [-6.261, 5.055, 15.265], [-2.229, 0.99, 15.276], [-1.571, 2.777, 15.869], [-8.188, 4.801, 15.915], [-2.323, 5.805, 15.928], [-4.124, 0.7, 15.918], [-7.444, 1.749, 15.926], [-4.83, 3.783, 15.928], [-10.062, 4.512, 16.732], [-9.316, 1.465, 16.646], [-6.744, 3.515, 16.635], [-6.025, 0.45, 16.656], [-3.452, 2.478, 16.627], [-4.231, 5.558, 16.659], [-8.085, 4.917, 17.97], [-7.336, 1.854, 17.979], [-4.781, 3.895, 17.964], [-4.039, 0.831, 17.982], [-1.504, 2.87, 17.954], [-2.268, 5.94, 17.99], [-9.98, 4.645, 18.69], [-9.23, 1.58, 18.687], [-6.683, 3.629, 18.674], [-5.937, 0.557, 18.694], [-3.388, 2.599, 18.674], [-4.164, 5.665, 18.697], [-2.757, 4.368, 19.386], [-1.999, 1.305, 19.41], [-8.576, 3.348, 19.379], [-7.827, 0.293, 19.417], [-5.283, 2.329, 19.378], [-6.056, 5.395, 19.412], [-9.905, 4.768, 20.734], [-9.161, 1.699, 20.74], [-6.601, 3.744, 20.715], [-5.872, 0.67, 20.744], [-3.307, 2.706, 20.727], [-4.108, 5.768, 20.743], [-2.676, 4.511, 21.426], [-1.942, 1.378, 21.473], [-8.494, 3.512, 21.418], [-7.771, 0.388, 21.474], [-5.188, 2.425, 21.417], [-6.015, 5.522, 21.48]]}, "structure_relaxed_in_r2scan": {"lattice_angstrom": [[-1.519, 6.128, 0.0], [-9.115, 0.0, 0.0], [-1.479, -0.088, 37.353]], "species": ["H", "H", "H", "H", "H", "H", "H", "H", "H", "H", "H", "H", "Hf", "Hf", "Hf", "Hf", "Hf", "Hf", "H", "H", "O", "O", "O", "O", "O", "O", "O", "Ga", "Ga", "Ga", "O", "O", "O", "Ga", "Ga", "Ga", "O", "O", "O", "O", "O", "O", "Ga", "Ga", "Ga", "O", "O", "O", "Ga", "Ga", "Ga", "O", "O", "O", "O", "O", "O", "Ga", "Ga", "Ga", "O", "O", "O", "Ga", "Ga", "Ga", "O", "O", "O", "O", "O", "O", "Ga", "Ga", "Ga", "O", "O", "O", "Ga", "Ga", "Ga", "O", "O", "O", "O", "O", "O", "Ga", "Ga", "Ga", "O", "O", "O", "Ga", "Ga", "Ga", "O", "O", "O", "O", "O", "O", "Ga", "Ga", "Ga", "O", "O", "O", "Ga", "Ga", "Ga", "O", "O", "O", "O", "O", "O", "Ga", "Ga", "Ga", "O", "O", "O", "Ga", "Ga", "Ga", "O", "O", "O", "O", "O", "O", "Ga", "Ga", "Ga", "O", "O", "O", "Ga", "Ga", "Ga", "O", "O", "O", "O", "O", "O", "O", "Hf", "H", "Hf", "Hf", "Hf", "Hf", "Hf", "H", "H", "H", "H", "H", "H", "H", "H", "H", "H", "H", "Hf", "Hf", "Hf", "Hf", "Hf", "Hf", "H", "H", "H", "H", "H", "H", "H", "H", "H", "H", "H", "H", "Hf", "Hf", "Hf", "Hf", "Hf", "Hf", "H", "H", "H", "H", "H", "H", "H", "H", "H", "H", "H", "H", "Hf", "Hf", "Hf", "Hf", "Hf", "Hf"], "cartesian_positions_angstrom": [[-8.598, 2.891, -15.124], [-5.302, 1.895, -15.107], [-2.768, 3.923, -15.142], [-7.835, -0.173, -15.027], [-6.081, 4.983, -14.968], [-2.021, 0.854, -15.017], [-6.546, 3.417, -13.808], [-9.86, 4.391, -13.772], [-3.187, 2.239, -13.771], [-9.063, 1.104, -13.703], [-5.844, 0.22, -13.613], [-4.092, 5.407, -13.632], [-5.169, 2.066, -13.14], [-8.517, 2.905, -13.134], [-2.677, 4.046, -13.171], [-1.767, 0.971, -12.851], [-5.991, 5.171, -12.782], [-7.632, -0.052, -12.633], [-3.714, 0.895, -12.444], [-1.948, 5.656, -12.398], [-7.011, 1.856, -12.222], [-1.3, 3.021, -11.952], [-4.533, 3.742, -11.882], [-7.77, 4.352, -11.817], [-1.631, 0.334, -10.743], [-6.158, 6.042, -10.68], [-7.719, -0.04, -10.616], [-7.564, 3.415, -10.125], [-1.484, 3.192, -10.047], [-4.564, 3.354, -10.036], [-6.081, 2.36, -9.85], [-3.087, 2.342, -9.825], [-9.009, 2.34, -9.812], [-3.137, 0.417, -9.591], [-9.213, 0.416, -9.538], [-6.135, 0.403, -9.534], [-1.595, 4.629, -8.865], [-4.564, 4.706, -8.803], [-7.615, 4.671, -8.766], [-4.586, 0.628, -8.122], [-1.513, 0.619, -8.103], [-7.614, 0.607, -8.1], [-3.051, 4.864, -7.413], [-9.122, 4.869, -7.406], [-6.097, 4.88, -7.393], [-6.087, 2.96, -7.093], [-3.051, 2.948, -7.088], [-9.134, 2.959, -7.084], [-7.61, 1.956, -6.814], [-4.573, 1.953, -6.804], [-1.531, 1.947, -6.794], [-1.527, 5.202, -6.265], [-7.605, 5.233, -6.243], [-4.567, 5.224, -6.256], [-7.6, 1.505, -5.03], [-4.56, 1.498, -5.026], [-1.522, 1.492, -5.02], [-1.519, 4.751, -4.484], [-7.596, 4.751, -4.484], [-4.557, 4.751, -4.484], [-9.115, 3.757, -4.196], [-6.076, 3.757, -4.196], [-3.038, 3.757, -4.196], [-9.115, 1.848, -3.866], [-6.076, 1.848, -3.866], [-3.038, 1.848, -3.866], [-1.519, 6.085, -3.178], [-7.596, 6.085, -3.178], [-4.557, 6.085, -3.178], [-7.596, 2.013, -2.462], [-4.557, 2.013, -2.462], [-1.519, 2.013, -2.462], [-7.596, 0.123, -1.775], [-4.557, 0.123, -1.775], [-1.519, 0.123, -1.775], [-9.115, 4.341, -1.445], [-6.076, 4.341, -1.445], [-3.038, 4.341, -1.445], [-7.596, 3.348, -1.156], [-4.557, 3.348, -1.156], [-1.519, 3.348, -1.156], [-9.115, 0.476, -0.616], [-6.076, 0.476, -0.616], [-3.038, 0.476, -0.616], [-7.596, 2.88, 0.616], [-4.557, 2.88, 0.616], [-1.519, 2.88, 0.616], [-9.115, 0.008, 1.156], [-6.076, 0.008, 1.156], [-3.038, 0.008, 1.156], [-9.115, 5.143, 1.445], [-6.076, 5.143, 1.445], [-3.038, 5.143, 1.445], [-9.115, 3.233, 1.775], [-6.076, 3.233, 1.775], [-3.038, 3.233, 1.775], [-9.115, 1.343, 2.462], [-6.076, 1.343, 2.462], [-3.038, 1.343, 2.462], [-7.596, 3.399, 3.178], [-4.557, 3.399, 3.178], [-1.519, 3.399, 3.178], [-7.596, 1.509, 3.866], [-4.557, 1.509, 3.866], [-1.519, 1.509, 3.866], [-9.115, 5.727, 4.196], [-6.076, 5.727, 4.196], [-3.038, 5.727, 4.196], [-7.596, 4.734, 4.484], [-4.557, 4.734, 4.484], [-1.519, 4.734, 4.484], [-9.108, 1.865, 5.022], [-6.076, 1.832, 5.012], [-3.034, 1.83, 5.062], [-7.594, 4.32, 6.268], [-4.519, 4.26, 6.25], [-1.521, 4.27, 6.28], [-9.101, 1.377, 6.782], [-3.017, 1.39, 6.856], [-6.064, 1.316, 6.763], [-1.491, 0.393, 7.148], [-7.604, 0.376, 7.146], [-4.529, 0.392, 7.174], [-3.03, 4.584, 7.457], [-9.103, 4.592, 7.439], [-6.035, 4.596, 7.404], [-9.084, 2.696, 8.095], [-3.008, 2.69, 8.218], [-6.097, 2.71, 7.954], [-1.456, 4.772, 8.91], [-4.514, 4.767, 8.784], [-7.543, 4.766, 8.907], [-7.435, 2.834, 9.391], [-4.594, 2.878, 9.758], [-1.504, 2.862, 9.568], [-1.56, 0.912, 10.008], [-7.483, 0.938, 9.995], [-4.482, 0.882, 10.192], [-4.534, 5.921, 10.229], [-7.534, 6.029, 10.303], [-1.478, 6.202, 10.137], [-8.955, 3.0, 10.595], [-2.92, 3.347, 10.789], [-0.966, 4.195, 12.473], [-4.417, 5.243, 12.074], [-6.741, 3.021, 12.335], [-6.125, -0.168, 12.298], [-0.102, 0.706, 12.291], [-8.716, 2.683, 12.512], [-3.685, 1.824, 12.636], [-2.88, 3.624, 12.836], [-6.118, 4.772, 13.368], [-5.48, 1.635, 13.478], [-2.144, 0.67, 13.381], [-9.464, 5.76, 13.601], [-1.425, 2.42, 13.972], [-4.708, 3.421, 13.957], [-8.039, 4.282, 14.056], [-7.434, 1.492, 14.081], [-2.369, 5.396, 14.07], [-9.845, 4.37, 15.064], [-2.774, 3.73, 15.341], [-8.577, 2.696, 15.498], [-5.325, 1.691, 15.428], [-6.07, 4.757, 15.372], [-2.005, 0.679, 15.366], [-1.367, 2.423, 16.043], [-7.978, 4.445, 16.099], [-2.112, 5.447, 16.083], [-3.897, 0.385, 16.002], [-7.251, 1.36, 16.126], [-4.658, 3.47, 16.01], [-9.838, 4.179, 16.903], [-9.122, 1.106, 16.835], [-6.53, 3.158, 16.809], [-5.787, 0.1, 16.831], [-3.282, 2.158, 16.748], [-4.049, 5.217, 16.751], [-7.838, 4.533, 18.15], [-7.083, 1.449, 18.16], [-4.557, 3.529, 18.069], [-3.808, 0.461, 18.094], [-1.254, 2.492, 18.128], [-2.023, 5.564, 18.143], [-9.74, 4.259, 18.855], [-8.985, 1.189, 18.859], [-6.424, 3.233, 18.808], [-5.682, 0.152, 18.847], [-3.152, 2.233, 18.772], [-3.926, 5.304, 18.79], [-2.526, 3.992, 19.519], [-1.775, 0.941, 19.538], [-8.308, 2.965, 19.542], [-7.559, -0.088, 19.598], [-5.028, 1.95, 19.52], [-5.789, 5.001, 19.554], [-9.58, 4.393, 20.892], [-8.822, 1.329, 20.899], [-6.284, 3.364, 20.859], [-5.543, 0.291, 20.891], [-2.988, 2.333, 20.844], [-3.792, 5.398, 20.837], [-2.35, 4.127, 21.549], [-1.604, 1.009, 21.598], [-8.181, 3.121, 21.558], [-7.444, 0.014, 21.633], [-4.881, 2.06, 21.539], [-5.671, 5.131, 21.602]]}}, {"contact_face": "(101)", "contact_strains_percent": [1.7, -4.4], "area_angstrom2": 74.5, "formula": "H69Ga64Hf38O106", "electron_barrier_eV": -0.01, "hole_barrier_eV": 4.2, "interface_energy_J_per_m2": -1.9, "rough_electron_barriers_at_the_semiconductors_upper_and_lower_faces_from_the_field_in_its_middle_eV": [-0.44, 0.42], "k_mesh": [4, 2, 1], "largest_force_eV_per_angstrom": 0.275, "relaxation_settled": false, "thickest_mixed_layer_angstrom": 1.2, "contact_atoms": 107, "contact_atoms_over_3.6_angstrom_from_the_semiconductors": 60, "structure_from_the_learned_potential": {"lattice_angstrom": [[1.519, 6.128, 0.0], [-12.153, 0.0, 0.0], [-4.48, -0.684, 37.096]], "species": ["H", "H", "H", "H", "H", "H", "H", "H", "H", "H", "H", "H", "H", "H", "H", "H", "H", "H", "Hf", "Hf", "Hf", "Hf", "Hf", "Hf", "Hf", "Hf", "H", "O", "H", "O", "O", "O", "O", "O", "O", "O", "O", "Ga", "Ga", "Ga", "Ga", "O", "O", "O", "O", "Ga", "Ga", "Ga", "Ga", "O", "O", "O", "O", "O", "O", "O", "O", "Ga", "Ga", "Ga", "Ga", "O", "O", "O", "O", "Ga", "Ga", "Ga", "Ga", "O", "O", "O", "O", "O", "O", "O", "O", "Ga", "Ga", "Ga", "Ga", "O", "O", "O", "O", "Ga", "Ga", "Ga", "Ga", "O", "O", "O", "O", "O", "O", "O", "O", "Ga", "Ga", "Ga", "Ga", "O", "O", "O", "O", "Ga", "Ga", "Ga", "Ga", "O", "O", "O", "O", "O", "O", "O", "O", "Ga", "Ga", "Ga", "Ga", "O", "O", "O", "O", "Ga", "Ga", "Ga", "Ga", "O", "O", "O", "O", "O", "O", "O", "O", "Ga", "Ga", "Ga", "Ga", "O", "O", "O", "O", "Ga", "Ga", "Ga", "Ga", "O", "O", "O", "O", "O", "O", "O", "O", "Ga", "Ga", "Ga", "Ga", "O", "O", "O", "O", "Ga", "Ga", "Ga", "Ga", "O", "O", "O", "O", "O", "O", "O", "O", "Ga", "Ga", "Ga", "Ga", "O", "O", "Ga", "O", "Ga", "Ga", "O", "Ga", "O", "O", "O", "O", "O", "O", "O", "Hf", "H", "O", "Hf", "Hf", "Hf", "Hf", "Hf", "O", "H", "H", "H", "H", "H", "H", "H", "H", "H", "H", "H", "H", "H", "H", "H", "H", "Hf", "Hf", "Hf", "Hf", "Hf", "Hf", "Hf", "Hf", "H", "H", "H", "H", "H", "H", "H", "H", "H", "H", "H", "H", "H", "H", "H", "H", "Hf", "Hf", "Hf", "Hf", "Hf", "Hf", "Hf", "Hf", "H", "H", "H", "H", "H", "H", "H", "H", "H", "H", "H", "H", "H", "H", "H", "H", "Hf", "Hf", "Hf", "Hf", "Hf", "Hf", "Hf", "Hf"], "cartesian_positions_angstrom": [[-6.901, 1.919, -15.342], [-9.435, 4.21, -15.33], [-2.935, 5.732, -15.27], [-6.145, 4.875, -15.31], [-0.499, 3.437, -15.282], [-10.179, 1.108, -15.205], [-3.68, 2.667, -15.237], [-1.235, 0.381, -15.172], [-7.946, 0.443, -14.634], [-3.264, 0.766, -13.989], [-5.594, 3.183, -14.022], [-2.443, 4.11, -14.012], [0.835, 4.738, -13.939], [-9.034, 2.256, -13.877], [-8.156, 5.524, -13.858], [-4.657, 6.024, -13.839], [0.166, 1.56, -13.808], [-1.867, 2.062, -13.474], [-9.452, 4.115, -13.367], [-7.047, 1.835, -13.328], [-0.515, 3.422, -13.288], [-6.26, 4.932, -13.26], [-3.703, 2.646, -13.202], [-1.367, 0.309, -12.896], [-10.239, 1.014, -12.682], [-2.996, 5.697, -12.592], [-10.122, 5.771, -12.552], [-5.254, 1.544, -12.416], [-3.028, 1.066, -12.16], [-8.24, 0.556, -12.135], [-7.602, 3.621, -12.074], [-10.819, 3.104, -12.03], [-4.646, 4.227, -11.934], [-2.02, 3.818, -11.835], [-1.461, 0.059, -10.815], [-10.577, 0.378, -10.699], [-3.044, 6.038, -10.564], [-4.655, 3.388, -10.213], [-7.632, 3.373, -10.209], [-10.736, 3.283, -10.132], [-1.683, 3.336, -10.065], [-6.139, 2.3, -9.987], [-3.194, 2.308, -9.892], [-9.128, 2.389, -9.914], [-0.146, 2.369, -9.869], [-0.026, 0.44, -9.594], [-2.985, 0.392, -9.58], [-9.252, 0.557, -9.362], [-5.917, 0.501, -9.35], [-7.564, 4.759, -8.99], [-10.608, 4.689, -8.936], [-4.686, 4.725, -8.923], [-1.52, 4.68, -8.813], [-7.607, 0.662, -8.267], [-1.528, 0.608, -8.181], [-10.685, 0.625, -8.078], [-4.534, 0.609, -8.046], [-6.08, 4.821, -7.466], [-0.009, 4.854, -7.419], [-9.143, 4.845, -7.414], [-3.004, 4.865, -7.344], [-6.078, 2.907, -7.238], [-3.022, 2.952, -7.187], [-9.122, 2.926, -7.208], [-0.008, 2.944, -7.169], [-1.516, 1.932, -6.82], [-7.599, 1.96, -6.816], [-4.539, 1.997, -6.771], [-10.653, 1.987, -6.761], [-4.58, 5.176, -6.307], [-1.495, 5.234, -6.261], [-10.645, 5.18, -6.298], [-7.588, 5.167, -6.33], [-7.598, 1.473, -5.078], [-4.562, 1.487, -5.047], [-1.519, 1.48, -5.068], [-10.629, 1.463, -5.043], [-4.557, 4.751, -4.484], [-1.519, 4.751, -4.484], [-10.634, 4.751, -4.484], [-7.596, 4.751, -4.484], [-6.076, 3.757, -4.196], [-3.038, 3.757, -4.196], [0.0, 3.757, -4.196], [-9.115, 3.757, -4.196], [-6.076, 1.848, -3.866], [-3.038, 1.848, -3.866], [0.0, 1.848, -3.866], [-9.115, 1.848, -3.866], [-4.557, 6.085, -3.178], [-1.519, 6.085, -3.178], [-10.634, 6.085, -3.178], [-7.596, 6.085, -3.178], [-7.596, 2.013, -2.462], [-4.557, 2.013, -2.462], [-1.519, 2.013, -2.462], [-10.634, 2.013, -2.462], [-7.596, 0.123, -1.775], [-4.557, 0.123, -1.775], [-1.519, 0.123, -1.775], [-10.634, 0.123, -1.775], [-6.076, 4.341, -1.445], [-3.038, 4.341, -1.445], [0.0, 4.341, -1.445], [-9.115, 4.341, -1.445], [-7.596, 3.348, -1.156], [-4.557, 3.348, -1.156], [-1.519, 3.348, -1.156], [-10.634, 3.348, -1.156], [-6.076, 0.476, -0.616], [-3.038, 0.476, -0.616], [0.0, 0.476, -0.616], [-9.115, 0.476, -0.616], [-7.596, 2.88, 0.616], [-4.557, 2.88, 0.616], [-1.519, 2.88, 0.616], [-10.634, 2.88, 0.616], [-6.076, 0.008, 1.156], [-3.038, 0.008, 1.156], [0.0, 0.008, 1.156], [-9.115, 0.008, 1.156], [-6.076, 5.143, 1.445], [-3.038, 5.143, 1.445], [0.0, 5.143, 1.445], [-9.115, 5.143, 1.445], [-6.076, 3.233, 1.775], [-3.038, 3.233, 1.775], [0.0, 3.233, 1.775], [-9.115, 3.233, 1.775], [-6.076, 1.343, 2.462], [-3.038, 1.343, 2.462], [0.0, 1.343, 2.462], [-9.115, 1.343, 2.462], [-7.596, 3.399, 3.178], [-4.557, 3.399, 3.178], [-1.519, 3.399, 3.178], [-10.634, 3.399, 3.178], [-7.596, 1.509, 3.866], [-4.557, 1.509, 3.866], [-1.519, 1.509, 3.866], [-10.634, 1.509, 3.866], [-6.076, 5.727, 4.196], [-3.038, 5.727, 4.196], [0.0, 5.727, 4.196], [-9.115, 5.727, 4.196], [-7.596, 4.734, 4.484], [-4.557, 4.734, 4.484], [-1.519, 4.734, 4.484], [-10.634, 4.734, 4.484], [-6.075, 1.856, 5.056], [-3.037, 1.876, 5.064], [-0.0, 1.89, 5.054], [-9.115, 1.862, 5.072], [-7.598, 4.266, 6.256], [-4.562, 4.281, 6.285], [-1.526, 4.271, 6.286], [-10.624, 4.299, 6.301], [-6.068, 1.361, 6.794], [-9.1, 1.387, 6.819], [-0.005, 1.456, 6.806], [-3.043, 1.439, 6.824], [-1.515, 0.458, 7.193], [-4.535, 0.41, 7.2], [-10.649, 0.471, 7.229], [-7.593, 0.414, 7.243], [-0.019, 4.67, 7.383], [-9.076, 4.678, 7.385], [-3.048, 4.618, 7.417], [-6.092, 4.594, 7.413], [-6.082, 2.682, 8.125], [0.004, 2.79, 8.167], [-9.104, 2.732, 8.187], [-3.047, 2.748, 8.196], [-7.606, 4.74, 8.763], [-10.607, 4.881, 8.851], [-4.559, 4.781, 8.846], [-1.491, 4.814, 8.879], [-10.626, 3.039, 9.392], [-7.606, 2.819, 9.475], [-4.55, 2.91, 9.541], [-1.515, 3.012, 9.674], [-1.539, 1.101, 9.933], [-4.616, 1.013, 9.988], [-12.117, 0.172, 9.995], [-10.583, 1.207, 10.026], [-3.056, 0.095, 10.07], [-4.597, 6.097, 10.123], [-7.67, 0.962, 10.209], [-7.625, 5.82, 10.312], [-6.141, 3.228, 10.611], [0.071, 3.262, 10.868], [-3.044, 3.288, 10.85], [-9.302, 3.312, 11.006], [-1.566, 5.484, 11.774], [-4.77, 5.18, 11.81], [-12.026, 0.036, 11.885], [-10.768, 2.178, 12.06], [-5.941, 1.55, 12.358], [-9.449, 0.766, 12.515], [-8.772, 4.928, 12.564], [-6.082, 3.487, 12.587], [-3.02, 4.282, 12.675], [-7.45, 0.492, 12.928], [0.067, 5.218, 12.938], [-10.494, 3.887, 13.283], [-7.724, 2.506, 13.405], [-4.394, 2.991, 13.471], [-1.199, 3.655, 13.492], [-3.596, 5.981, 13.622], [-2.024, 0.769, 13.657], [-11.388, 1.633, 13.785], [-5.47, 5.147, 14.242], [-8.659, 0.691, 14.543], [1.311, 6.031, 14.562], [-8.816, 5.485, 14.687], [-3.15, 4.122, 14.785], [-6.368, 3.327, 14.827], [-3.939, 1.067, 14.918], [-0.037, 4.835, 14.923], [-9.627, 2.49, 15.036], [-0.758, 1.856, 15.055], [-10.266, 4.301, 15.524], [-7.014, 5.13, 15.521], [-3.832, 5.926, 15.516], [-4.529, 2.836, 15.553], [-1.366, 3.621, 15.58], [-11.081, 1.214, 15.606], [-7.764, 2.09, 15.586], [-2.124, 0.563, 15.605], [-5.936, 1.568, 16.281], [-5.195, 4.623, 16.309], [-8.423, 3.87, 16.295], [-9.203, 0.761, 16.387], [0.486, 3.058, 16.285], [1.214, 6.074, 16.429], [-2.736, 2.336, 16.318], [-2.017, 5.402, 16.304], [-7.886, 2.013, 17.644], [-7.139, 5.088, 17.628], [-10.364, 4.309, 17.622], [-11.12, 1.238, 17.691], [-1.447, 3.566, 17.638], [-2.203, 0.492, 17.691], [-4.662, 2.81, 17.629], [-3.911, 5.869, 17.639], [-6.047, 1.518, 18.345], [-5.306, 4.589, 18.337], [-8.53, 3.804, 18.337], [-9.282, 0.73, 18.37], [0.393, 3.039, 18.339], [1.156, 6.089, 18.38], [-2.84, 2.282, 18.358], [-2.086, 5.347, 18.355], [-4.229, 1.004, 19.087], [-3.483, 4.069, 19.057], [-6.688, 3.294, 19.038], [-5.918, 6.37, 19.055], [-9.92, 2.52, 19.044], [-9.155, 5.579, 19.076], [-0.999, 1.759, 19.057], [-0.247, 4.816, 19.064], [-6.148, 1.48, 20.416], [-5.413, 4.554, 20.394], [-8.631, 3.761, 20.381], [-9.371, 0.691, 20.406], [0.289, 2.998, 20.382], [1.058, 6.065, 20.388], [-2.967, 2.258, 20.403], [-2.186, 5.311, 20.407], [-4.313, 0.945, 21.163], [-3.598, 4.062, 21.101], [-6.815, 3.289, 21.097], [-6.039, 6.312, 21.14], [-10.021, 2.477, 21.095], [-9.232, 5.529, 21.132], [-1.15, 1.719, 21.09], [-0.359, 4.803, 21.107]]}, "structure_relaxed_in_r2scan": {"lattice_angstrom": [[1.519, 6.128, 0.0], [-12.153, 0.0, 0.0], [-4.486, 0.006, 37.023]], "species": ["H", "H", "H", "H", "H", "H", "H", "H", "H", "H", "H", "H", "H", "H", "H", "H", "H", "H", "Hf", "Hf", "Hf", "Hf", "Hf", "Hf", "Hf", "Hf", "H", "O", "H", "O", "O", "O", "O", "O", "O", "O", "O", "Ga", "Ga", "Ga", "Ga", "O", "O", "O", "O", "Ga", "Ga", "Ga", "Ga", "O", "O", "O", "O", "O", "O", "O", "O", "Ga", "Ga", "Ga", "Ga", "O", "O", "O", "O", "Ga", "Ga", "Ga", "Ga", "O", "O", "O", "O", "O", "O", "O", "O", "Ga", "Ga", "Ga", "Ga", "O", "O", "O", "O", "Ga", "Ga", "Ga", "Ga", "O", "O", "O", "O", "O", "O", "O", "O", "Ga", "Ga", "Ga", "Ga", "O", "O", "O", "O", "Ga", "Ga", "Ga", "Ga", "O", "O", "O", "O", "O", "O", "O", "O", "Ga", "Ga", "Ga", "Ga", "O", "O", "O", "O", "Ga", "Ga", "Ga", "Ga", "O", "O", "O", "O", "O", "O", "O", "O", "Ga", "Ga", "Ga", "Ga", "O", "O", "O", "O", "Ga", "Ga", "Ga", "Ga", "O", "O", "O", "O", "O", "O", "O", "O", "Ga", "Ga", "Ga", "Ga", "O", "O", "O", "O", "Ga", "Ga", "Ga", "Ga", "O", "O", "O", "O", "O", "O", "O", "O", "Ga", "Ga", "Ga", "Ga", "O", "O", "Ga", "O", "Ga", "Ga", "O", "Ga", "O", "O", "O", "O", "O", "O", "O", "Hf", "H", "O", "Hf", "Hf", "Hf", "Hf", "Hf", "O", "H", "H", "H", "H", "H", "H", "H", "H", "H", "H", "H", "H", "H", "H", "H", "H", "Hf", "Hf", "Hf", "Hf", "Hf", "Hf", "Hf", "Hf", "H", "H", "H", "H", "H", "H", "H", "H", "H", "H", "H", "H", "H", "H", "H", "H", "Hf", "Hf", "Hf", "Hf", "Hf", "Hf", "Hf", "Hf", "H", "H", "H", "H", "H", "H", "H", "H", "H", "H", "H", "H", "H", "H", "H", "H", "Hf", "Hf", "Hf", "Hf", "Hf", "Hf", "Hf", "Hf"], "cartesian_positions_angstrom": [[-6.895, 1.494, -15.367], [-9.434, 3.784, -15.329], [-2.921, 5.285, -15.258], [-6.144, 4.526, -15.33], [-0.51, 2.993, -15.256], [-10.212, 0.719, -15.28], [-3.711, 2.244, -15.324], [-1.274, -0.07, -15.174], [-8.319, 0.241, -14.714], [-3.294, 0.388, -13.963], [-5.752, 2.875, -14.046], [-2.463, 3.618, -13.886], [0.693, 4.443, -13.854], [-9.146, 2.006, -13.887], [-8.272, 5.203, -13.845], [-4.849, 5.81, -13.932], [0.001, 1.169, -13.788], [-2.0, 1.921, -12.59], [-9.603, 3.862, -13.375], [-7.18, 1.563, -13.373], [-0.565, 2.996, -13.264], [-6.387, 4.652, -13.326], [-3.942, 2.262, -13.375], [-1.509, 0.011, -12.747], [-10.422, 0.746, -12.647], [-3.008, 5.434, -12.581], [-10.252, 5.432, -12.423], [-5.424, 1.183, -12.443], [-3.217, 0.682, -12.16], [-8.394, 0.287, -12.288], [-7.646, 3.381, -12.137], [-10.832, 2.782, -12.044], [-4.543, 3.939, -12.057], [-1.353, 4.212, -11.784], [-1.472, 0.087, -10.702], [-10.572, 0.238, -10.711], [-3.052, 5.814, -10.584], [-4.565, 3.382, -10.17], [-7.579, 3.269, -10.195], [-10.671, 3.167, -10.098], [-1.557, 3.363, -10.096], [-6.039, 2.336, -9.983], [-3.068, 2.31, -10.092], [-9.082, 2.306, -9.918], [-0.087, 2.316, -9.8], [0.029, 0.395, -9.534], [-3.053, 0.376, -9.542], [-8.918, 0.365, -9.571], [-6.202, 0.339, -9.639], [-7.598, 4.609, -8.91], [-10.63, 4.622, -8.919], [-4.575, 4.573, -8.749], [-1.49, 4.631, -8.758], [-7.652, 0.542, -7.948], [-1.529, 0.552, -8.132], [-10.626, 0.54, -8.136], [-4.579, 0.581, -8.172], [-6.064, 4.8, -7.386], [-0.011, 4.797, -7.403], [-9.118, 4.804, -7.456], [-3.05, 4.827, -7.426], [-6.092, 2.896, -7.094], [-3.038, 2.88, -7.157], [-9.142, 2.904, -7.116], [0.007, 2.884, -7.078], [-1.524, 1.891, -6.818], [-7.617, 1.932, -6.761], [-4.571, 1.893, -6.842], [-10.633, 1.864, -6.819], [-4.537, 5.187, -6.251], [-1.534, 5.195, -6.257], [-10.638, 5.178, -6.284], [-7.62, 5.122, -6.277], [-7.603, 1.482, -4.988], [-4.557, 1.495, -5.035], [-1.519, 1.481, -5.025], [-10.631, 1.465, -5.023], [-4.557, 4.751, -4.484], [-1.519, 4.751, -4.484], [-10.634, 4.751, -4.484], [-7.596, 4.751, -4.484], [-6.076, 3.757, -4.196], [-3.038, 3.757, -4.196], [0.0, 3.757, -4.196], [-9.115, 3.757, -4.196], [-6.076, 1.848, -3.866], [-3.038, 1.848, -3.866], [0.0, 1.848, -3.866], [-9.115, 1.848, -3.866], [-4.557, 6.085, -3.178], [-1.519, 6.085, -3.178], [-10.634, 6.085, -3.178], [-7.596, 6.085, -3.178], [-7.596, 2.013, -2.462], [-4.557, 2.013, -2.462], [-1.519, 2.013, -2.462], [-10.634, 2.013, -2.462], [-7.596, 0.123, -1.775], [-4.557, 0.123, -1.775], [-1.519, 0.123, -1.775], [-10.634, 0.123, -1.775], [-6.076, 4.341, -1.445], [-3.038, 4.341, -1.445], [0.0, 4.341, -1.445], [-9.115, 4.341, -1.445], [-7.596, 3.348, -1.156], [-4.557, 3.348, -1.156], [-1.519, 3.348, -1.156], [-10.634, 3.348, -1.156], [-6.076, 0.476, -0.616], [-3.038, 0.476, -0.616], [0.0, 0.476, -0.616], [-9.115, 0.476, -0.616], [-7.596, 2.88, 0.616], [-4.557, 2.88, 0.616], [-1.519, 2.88, 0.616], [-10.634, 2.88, 0.616], [-6.076, 0.008, 1.156], [-3.038, 0.008, 1.156], [0.0, 0.008, 1.156], [-9.115, 0.008, 1.156], [-6.076, 5.143, 1.445], [-3.038, 5.143, 1.445], [0.0, 5.143, 1.445], [-9.115, 5.143, 1.445], [-6.076, 3.233, 1.775], [-3.038, 3.233, 1.775], [0.0, 3.233, 1.775], [-9.115, 3.233, 1.775], [-6.076, 1.343, 2.462], [-3.038, 1.343, 2.462], [0.0, 1.343, 2.462], [-9.115, 1.343, 2.462], [-7.596, 3.399, 3.178], [-4.557, 3.399, 3.178], [-1.519, 3.399, 3.178], [-10.634, 3.399, 3.178], [-7.596, 1.509, 3.866], [-4.557, 1.509, 3.866], [-1.519, 1.509, 3.866], [-10.634, 1.509, 3.866], [-6.076, 5.727, 4.196], [-3.038, 5.727, 4.196], [0.0, 5.727, 4.196], [-9.115, 5.727, 4.196], [-7.596, 4.734, 4.484], [-4.557, 4.734, 4.484], [-1.519, 4.734, 4.484], [-10.634, 4.734, 4.484], [-6.074, 1.841, 5.031], [-3.037, 1.867, 5.039], [0.001, 1.877, 5.029], [-9.115, 1.85, 5.045], [-7.597, 4.245, 6.227], [-4.554, 4.274, 6.261], [-1.525, 4.267, 6.265], [-10.626, 4.299, 6.272], [-6.068, 1.373, 6.803], [-9.095, 1.391, 6.822], [-0.004, 1.45, 6.805], [-3.044, 1.445, 6.825], [-1.519, 0.448, 7.119], [-4.533, 0.402, 7.129], [-10.644, 0.454, 7.149], [-7.592, 0.394, 7.153], [-0.02, 4.663, 7.393], [-9.071, 4.66, 7.38], [-3.046, 4.616, 7.43], [-6.089, 4.571, 7.424], [-6.069, 2.696, 8.093], [0.018, 2.792, 8.118], [-9.113, 2.747, 8.133], [-3.046, 2.752, 8.171], [-7.611, 4.746, 8.721], [-10.625, 4.89, 8.815], [-4.542, 4.798, 8.818], [-1.49, 4.811, 8.857], [-10.63, 3.035, 9.371], [-7.677, 2.866, 9.577], [-4.541, 2.913, 9.545], [-1.516, 3.018, 9.73], [-1.523, 1.094, 9.867], [-4.6, 1.008, 9.939], [-12.1, 0.152, 10.018], [-10.587, 1.2, 9.979], [-3.04, 0.095, 10.073], [-4.593, 6.113, 10.121], [-7.666, 0.964, 10.106], [-7.614, 5.834, 10.312], [-6.115, 3.251, 10.568], [0.094, 3.27, 10.826], [-3.046, 3.289, 10.849], [-9.251, 3.286, 10.864], [-1.538, 5.478, 11.752], [-4.744, 5.215, 11.794], [-12.019, 0.072, 11.879], [-10.714, 2.163, 12.037], [-5.964, 1.613, 12.263], [-9.376, 0.812, 12.481], [-8.665, 4.926, 12.599], [-6.021, 3.543, 12.547], [-3.005, 4.312, 12.739], [-7.374, 0.556, 12.968], [0.08, 5.214, 12.935], [-10.425, 3.911, 13.205], [-7.691, 2.578, 13.38], [-4.35, 2.982, 13.514], [-1.168, 3.656, 13.464], [-3.557, 6.034, 13.592], [-1.99, 0.764, 13.634], [-11.394, 1.692, 13.726], [-5.415, 5.23, 14.25], [-8.558, 0.767, 14.489], [1.38, 6.13, 14.475], [-8.769, 5.658, 14.707], [-3.141, 4.208, 14.818], [-6.306, 3.437, 14.822], [-3.911, 1.144, 14.892], [0.023, 4.893, 14.9], [-9.593, 2.575, 15.009], [-0.733, 1.927, 15.014], [-10.216, 4.395, 15.456], [-6.957, 5.234, 15.506], [-3.799, 6.01, 15.497], [-4.49, 2.901, 15.537], [-1.337, 3.696, 15.526], [-11.059, 1.324, 15.545], [-7.709, 2.201, 15.513], [-2.107, 0.645, 15.558], [-5.904, 1.665, 16.286], [-5.147, 4.712, 16.302], [-8.384, 3.981, 16.272], [-9.154, 0.886, 16.322], [0.522, 3.169, 16.227], [1.254, 6.187, 16.364], [-2.694, 2.416, 16.299], [-1.968, 5.482, 16.312], [-7.837, 2.197, 17.597], [-7.084, 5.275, 17.604], [-10.315, 4.479, 17.551], [-11.073, 1.413, 17.622], [-1.414, 3.722, 17.602], [-2.167, 0.65, 17.653], [-4.625, 2.966, 17.622], [-3.873, 6.027, 17.63], [-6.016, 1.691, 18.336], [-5.254, 4.757, 18.331], [-8.475, 4.001, 18.276], [-9.214, 0.927, 18.319], [0.436, 3.215, 18.271], [1.211, 6.266, 18.306], [-2.799, 2.44, 18.351], [-2.031, 5.508, 18.346], [-4.199, 1.179, 19.061], [-3.446, 4.237, 19.044], [-6.663, 3.482, 19.028], [-5.885, 6.553, 19.034], [-9.873, 2.72, 18.972], [-9.102, 5.781, 19.004], [-0.943, 1.941, 18.995], [-0.184, 4.988, 19.001], [-6.172, 1.723, 20.373], [-5.431, 4.796, 20.378], [-8.613, 4.025, 20.322], [-9.363, 0.978, 20.342], [0.277, 3.264, 20.315], [1.082, 6.314, 20.309], [-2.998, 2.497, 20.384], [-2.223, 5.554, 20.383], [-4.355, 1.173, 21.144], [-3.617, 4.298, 21.09], [-6.813, 3.524, 21.08], [-6.042, 6.562, 21.113], [-10.025, 2.773, 21.0], [-9.17, 5.802, 21.034], [-1.148, 1.97, 21.014], [-0.349, 5.08, 21.042]]}}, {"contact_face": "(101)", "contact_strains_percent": [0.4, -3.2], "area_angstrom2": 55.9, "formula": "H50Ga48Hf30O80", "electron_barrier_eV": -0.02, "hole_barrier_eV": 4.2, "interface_energy_J_per_m2": -2.02, "k_mesh": [4, 4, 1], "largest_force_eV_per_angstrom": 0.19, "relaxation_settled": true, "thickest_mixed_layer_angstrom": 1.1, "contact_atoms": 80, "contact_atoms_over_3.6_angstrom_from_the_semiconductors": 46, "structure_from_the_learned_potential": {"lattice_angstrom": [[-1.519, 6.128, 0.0], [-9.115, 0.0, 0.0], [4.669, -0.33, 36.946]], "species": ["H", "H", "H", "H", "H", "H", "H", "H", "H", "H", "H", "O", "Hf", "Hf", "Hf", "Hf", "H", "Hf", "Hf", "H", "H", "O", "O", "O", "O", "O", "O", "Ga", "Ga", "Ga", "O", "O", "O", "Ga", "Ga", "Ga", "O", "O", "O", "O", "O", "O", "Ga", "Ga", "Ga", "O", "O", "O", "Ga", "Ga", "Ga", "O", "O", "O", "O", "O", "O", "Ga", "Ga", "Ga", "O", "O", "O", "Ga", "Ga", "Ga", "O", "O", "O", "O", "O", "O", "Ga", "Ga", "Ga", "O", "O", "O", "Ga", "Ga", "Ga", "O", "O", "O", "O", "O", "O", "Ga", "Ga", "Ga", "O", "O", "O", "Ga", "Ga", "Ga", "O", "O", "O", "O", "O", "O", "Ga", "Ga", "Ga", "O", "O", "O", "Ga", "Ga", "Ga", "O", "O", "O", "O", "O", "O", "Ga", "Ga", "Ga", "O", "O", "O", "Ga", "Ga", "Ga", "O", "O", "O", "O", "O", "O", "Ga", "Ga", "Ga", "O", "Ga", "O", "Ga", "Ga", "O", "O", "O", "O", "O", "O", "O", "O", "Hf", "Hf", "Hf", "Hf", "H", "Hf", "Hf", "H", "H", "H", "H", "H", "H", "H", "H", "H", "H", "H", "Hf", "Hf", "Hf", "Hf", "Hf", "Hf", "H", "H", "H", "H", "H", "H", "H", "H", "H", "H", "H", "H", "Hf", "Hf", "Hf", "Hf", "Hf", "Hf", "H", "H", "H", "H", "H", "H", "H", "H", "H", "H", "H", "H", "Hf", "Hf", "Hf", "Hf", "Hf", "Hf"], "cartesian_positions_angstrom": [[-2.533, 2.826, -15.087], [-5.82, 3.834, -15.095], [-8.279, 1.77, -14.966], [-5.026, 0.766, -15.01], [-3.267, 5.901, -14.956], [-9.105, 4.873, -14.94], [-7.884, 3.366, -13.833], [-2.023, 4.609, -13.769], [-4.519, 2.396, -13.767], [-5.142, 5.472, -13.665], [-6.861, 0.361, -13.596], [-0.994, 1.63, -13.387], [-2.664, 2.871, -13.118], [-5.929, 3.706, -13.118], [-4.932, 0.622, -12.862], [-9.038, 4.76, -12.836], [-10.492, 5.989, -12.827], [-3.35, 5.868, -12.736], [-8.116, 1.577, -12.676], [-3.161, 1.175, -12.293], [-6.136, 1.975, -12.202], [-4.2, 3.949, -11.878], [-7.614, 3.58, -11.723], [-1.39, 3.773, -11.725], [-7.601, 0.199, -10.93], [-4.636, 0.139, -10.819], [-1.546, 0.09, -10.754], [-4.478, 3.355, -10.101], [-1.46, 3.238, -9.98], [-7.542, 3.262, -9.892], [-3.011, 2.296, -9.9], [-9.059, 2.223, -9.962], [-5.982, 2.352, -9.832], [-6.094, 0.428, -9.603], [-9.12, 0.346, -9.573], [-3.089, 0.407, -9.565], [-4.564, 4.7, -8.867], [-1.483, 4.668, -8.846], [-7.624, 4.718, -8.839], [-7.586, 0.62, -8.198], [-4.553, 0.606, -8.153], [-1.508, 0.601, -8.157], [-3.04, 4.874, -7.39], [-6.077, 4.884, -7.382], [-9.11, 4.872, -7.386], [-9.112, 2.928, -7.224], [-3.033, 2.945, -7.194], [-6.092, 2.954, -7.169], [-4.562, 1.96, -6.823], [-1.519, 1.936, -6.816], [-7.598, 1.933, -6.812], [-1.514, 5.218, -6.279], [-7.601, 5.228, -6.272], [-4.554, 5.214, -6.276], [-7.6, 1.479, -5.062], [-4.558, 1.494, -5.067], [-1.518, 1.489, -5.062], [-1.519, 4.751, -4.484], [-7.596, 4.751, -4.484], [-4.557, 4.751, -4.484], [-9.115, 3.757, -4.196], [-6.076, 3.757, -4.196], [-3.038, 3.757, -4.196], [-9.115, 1.848, -3.866], [-6.076, 1.848, -3.866], [-3.038, 1.848, -3.866], [-1.519, 6.085, -3.178], [-7.596, 6.085, -3.178], [-4.557, 6.085, -3.178], [-7.596, 2.013, -2.462], [-4.557, 2.013, -2.462], [-1.519, 2.013, -2.462], [-7.596, 0.123, -1.775], [-4.557, 0.123, -1.775], [-1.519, 0.123, -1.775], [-9.115, 4.341, -1.445], [-6.076, 4.341, -1.445], [-3.038, 4.341, -1.445], [-7.596, 3.348, -1.156], [-4.557, 3.348, -1.156], [-1.519, 3.348, -1.156], [-9.115, 0.476, -0.616], [-6.076, 0.476, -0.616], [-3.038, 0.476, -0.616], [-7.596, 2.88, 0.616], [-4.557, 2.88, 0.616], [-1.519, 2.88, 0.616], [-9.115, 0.008, 1.156], [-6.076, 0.008, 1.156], [-3.038, 0.008, 1.156], [-9.115, 5.143, 1.445], [-6.076, 5.143, 1.445], [-3.038, 5.143, 1.445], [-9.115, 3.233, 1.775], [-6.076, 3.233, 1.775], [-3.038, 3.233, 1.775], [-9.115, 1.343, 2.462], [-6.076, 1.343, 2.462], [-3.038, 1.343, 2.462], [-7.596, 3.399, 3.178], [-4.557, 3.399, 3.178], [-1.519, 3.399, 3.178], [-7.596, 1.509, 3.866], [-4.557, 1.509, 3.866], [-1.519, 1.509, 3.866], [-9.115, 5.727, 4.196], [-6.076, 5.727, 4.196], [-3.038, 5.727, 4.196], [-7.596, 4.734, 4.484], [-4.557, 4.734, 4.484], [-1.519, 4.734, 4.484], [-9.118, 1.868, 5.064], [-6.068, 1.878, 5.066], [-3.042, 1.859, 5.066], [-7.586, 4.255, 6.276], [-4.562, 4.278, 6.28], [-1.526, 4.266, 6.274], [-3.039, 1.417, 6.819], [-6.073, 1.427, 6.82], [-9.107, 1.407, 6.821], [-7.58, 0.401, 7.126], [-1.52, 0.424, 7.21], [-4.562, 0.439, 7.268], [-6.08, 4.616, 7.392], [-9.116, 4.609, 7.383], [-3.035, 4.623, 7.39], [-9.124, 2.755, 8.152], [-3.054, 2.752, 8.156], [-6.064, 2.736, 8.21], [-4.593, 4.829, 8.825], [-7.563, 4.762, 8.842], [-1.511, 4.808, 8.847], [-1.488, 2.956, 9.531], [-4.55, 3.021, 9.582], [-7.562, 2.934, 9.624], [-7.661, 1.001, 9.729], [-6.119, 0.071, 9.934], [-1.553, 1.071, 9.966], [-3.084, 0.083, 10.005], [-0.054, 0.025, 10.092], [-4.595, 1.136, 10.127], [-2.999, 3.322, 10.706], [-9.091, 3.224, 10.806], [-6.026, 3.22, 10.933], [-7.506, 5.742, 11.72], [-4.518, 5.534, 11.722], [-1.839, 5.606, 11.886], [-7.475, 1.42, 12.235], [-5.484, 1.699, 12.605], [-2.791, 3.777, 12.676], [-8.814, 2.768, 12.794], [-6.083, 4.712, 12.868], [-4.642, 3.389, 13.021], [-1.96, 0.6, 13.074], [-9.26, 5.765, 13.165], [-3.456, 1.901, 13.425], [-1.02, 4.022, 13.663], [-6.682, 2.996, 13.668], [-9.239, 0.992, 13.79], [-5.804, 0.021, 13.82], [-2.832, 3.651, 14.862], [-5.33, 1.675, 14.871], [-6.057, 4.682, 14.928], [-8.617, 2.649, 14.974], [-2.002, 0.634, 15.04], [-9.344, 5.72, 15.132], [-4.168, 4.969, 15.617], [-3.444, 1.914, 15.642], [-6.708, 2.948, 15.7], [-10.032, 3.932, 15.72], [-7.428, 6.034, 15.736], [-9.222, 0.912, 15.768], [-2.3, 5.245, 16.416], [-1.559, 2.176, 16.406], [-4.017, 0.137, 16.399], [-4.811, 3.212, 16.377], [-7.32, 1.177, 16.455], [-8.114, 4.239, 16.42], [-4.224, 4.854, 17.724], [-3.476, 1.792, 17.708], [-7.507, 5.884, 17.79], [-6.758, 2.819, 17.76], [-0.161, 0.768, 17.791], [-0.936, 3.835, 17.756], [-2.34, 5.127, 18.465], [-1.586, 2.059, 18.447], [-5.61, 6.151, 18.47], [-4.867, 3.08, 18.453], [-7.38, 1.05, 18.489], [-8.154, 4.113, 18.462], [-9.553, 5.401, 19.178], [-8.8, 2.34, 19.145], [-2.208, 0.289, 19.183], [-2.975, 3.352, 19.138], [-5.483, 1.314, 19.212], [-6.256, 4.383, 19.164], [-2.384, 5.001, 20.509], [-1.652, 1.932, 20.487], [-5.674, 6.038, 20.531], [-4.94, 2.96, 20.518], [-7.408, 0.925, 20.526], [-8.213, 3.986, 20.496], [-9.59, 5.296, 21.214], [-8.87, 2.19, 21.161], [-3.785, 6.299, 21.249], [-3.061, 3.218, 21.192], [-5.524, 1.19, 21.316], [-6.33, 4.273, 21.225]]}, "structure_relaxed_in_r2scan": {"lattice_angstrom": [[-1.519, 6.128, 0.0], [-9.115, 0.0, 0.0], [4.46, -0.626, 36.996]], "species": ["H", "H", "H", "H", "H", "H", "H", "H", "H", "H", "H", "O", "Hf", "Hf", "Hf", "Hf", "H", "Hf", "Hf", "H", "H", "O", "O", "O", "O", "O", "O", "Ga", "Ga", "Ga", "O", "O", "O", "Ga", "Ga", "Ga", "O", "O", "O", "O", "O", "O", "Ga", "Ga", "Ga", "O", "O", "O", "Ga", "Ga", "Ga", "O", "O", "O", "O", "O", "O", "Ga", "Ga", "Ga", "O", "O", "O", "Ga", "Ga", "Ga", "O", "O", "O", "O", "O", "O", "Ga", "Ga", "Ga", "O", "O", "O", "Ga", "Ga", "Ga", "O", "O", "O", "O", "O", "O", "Ga", "Ga", "Ga", "O", "O", "O", "Ga", "Ga", "Ga", "O", "O", "O", "O", "O", "O", "Ga", "Ga", "Ga", "O", "O", "O", "Ga", "Ga", "Ga", "O", "O", "O", "O", "O", "O", "Ga", "Ga", "Ga", "O", "O", "O", "Ga", "Ga", "Ga", "O", "O", "O", "O", "O", "O", "Ga", "Ga", "Ga", "O", "Ga", "O", "Ga", "Ga", "O", "O", "O", "O", "O", "O", "O", "O", "Hf", "Hf", "Hf", "Hf", "H", "Hf", "Hf", "H", "H", "H", "H", "H", "H", "H", "H", "H", "H", "H", "Hf", "Hf", "Hf", "Hf", "Hf", "Hf", "H", "H", "H", "H", "H", "H", "H", "H", "H", "H", "H", "H", "Hf", "Hf", "Hf", "Hf", "Hf", "Hf", "H", "H", "H", "H", "H", "H", "H", "H", "H", "H", "H", "H", "Hf", "Hf", "Hf", "Hf", "Hf", "Hf"], "cartesian_positions_angstrom": [[-2.468, 2.896, -15.064], [-5.749, 3.892, -15.083], [-8.211, 1.825, -14.95], [-4.969, 0.804, -15.031], [-3.183, 5.953, -14.958], [-9.029, 4.929, -14.962], [-7.837, 3.425, -13.859], [-2.017, 4.59, -13.782], [-4.512, 2.452, -13.804], [-5.104, 5.465, -13.645], [-6.822, 0.378, -13.664], [-1.011, 1.623, -13.348], [-2.68, 2.824, -13.109], [-5.93, 3.748, -13.102], [-4.935, 0.604, -12.917], [-8.983, 4.789, -12.87], [-10.417, 6.049, -12.659], [-3.275, 5.856, -12.777], [-8.088, 1.62, -12.808], [-3.143, 1.084, -12.303], [-6.144, 1.934, -12.246], [-4.202, 3.942, -11.862], [-7.7, 3.506, -11.741], [-1.413, 3.82, -11.739], [-7.627, 0.212, -10.8], [-4.643, 0.145, -10.781], [-1.545, 0.106, -10.743], [-4.487, 3.367, -10.096], [-1.483, 3.294, -9.998], [-7.573, 3.263, -9.911], [-3.017, 2.315, -9.883], [-9.107, 2.28, -9.782], [-5.996, 2.379, -9.804], [-6.111, 0.436, -9.612], [-9.132, 0.375, -9.582], [-3.098, 0.414, -9.607], [-4.564, 4.709, -8.837], [-1.508, 4.692, -8.8], [-7.618, 4.711, -8.806], [-7.578, 0.625, -8.117], [-4.555, 0.614, -8.127], [-1.518, 0.61, -8.12], [-3.042, 4.896, -7.401], [-6.077, 4.897, -7.401], [-9.113, 4.897, -7.386], [-9.112, 2.966, -7.087], [-3.036, 2.965, -7.123], [-6.085, 2.972, -7.091], [-4.56, 1.961, -6.826], [-1.519, 1.95, -6.818], [-7.596, 1.951, -6.798], [-1.521, 5.236, -6.248], [-7.594, 5.236, -6.248], [-4.558, 5.218, -6.254], [-7.596, 1.492, -5.026], [-4.557, 1.509, -5.042], [-1.521, 1.504, -5.036], [-1.519, 4.751, -4.484], [-7.596, 4.751, -4.484], [-4.557, 4.751, -4.484], [-9.115, 3.757, -4.196], [-6.076, 3.757, -4.196], [-3.038, 3.757, -4.196], [-9.115, 1.848, -3.866], [-6.076, 1.848, -3.866], [-3.038, 1.848, -3.866], [-1.519, 6.085, -3.178], [-7.596, 6.085, -3.178], [-4.557, 6.085, -3.178], [-7.596, 2.013, -2.462], [-4.557, 2.013, -2.462], [-1.519, 2.013, -2.462], [-7.596, 0.123, -1.775], [-4.557, 0.123, -1.775], [-1.519, 0.123, -1.775], [-9.115, 4.341, -1.445], [-6.076, 4.341, -1.445], [-3.038, 4.341, -1.445], [-7.596, 3.348, -1.156], [-4.557, 3.348, -1.156], [-1.519, 3.348, -1.156], [-9.115, 0.476, -0.616], [-6.076, 0.476, -0.616], [-3.038, 0.476, -0.616], [-7.596, 2.88, 0.616], [-4.557, 2.88, 0.616], [-1.519, 2.88, 0.616], [-9.115, 0.008, 1.156], [-6.076, 0.008, 1.156], [-3.038, 0.008, 1.156], [-9.115, 5.143, 1.445], [-6.076, 5.143, 1.445], [-3.038, 5.143, 1.445], [-9.115, 3.233, 1.775], [-6.076, 3.233, 1.775], [-3.038, 3.233, 1.775], [-9.115, 1.343, 2.462], [-6.076, 1.343, 2.462], [-3.038, 1.343, 2.462], [-7.596, 3.399, 3.178], [-4.557, 3.399, 3.178], [-1.519, 3.399, 3.178], [-7.596, 1.509, 3.866], [-4.557, 1.509, 3.866], [-1.519, 1.509, 3.866], [-9.115, 5.727, 4.196], [-6.076, 5.727, 4.196], [-3.038, 5.727, 4.196], [-7.596, 4.734, 4.484], [-4.557, 4.734, 4.484], [-1.519, 4.734, 4.484], [-9.118, 1.855, 5.037], [-6.072, 1.863, 5.03], [-3.038, 1.853, 5.03], [-7.597, 4.248, 6.248], [-4.555, 4.256, 6.248], [-1.518, 4.264, 6.253], [-3.039, 1.407, 6.808], [-6.074, 1.412, 6.812], [-9.11, 1.4, 6.821], [-7.587, 0.388, 7.046], [-1.521, 0.4, 7.124], [-4.558, 0.398, 7.111], [-6.082, 4.593, 7.394], [-9.11, 4.606, 7.411], [-3.033, 4.597, 7.401], [-9.124, 2.738, 8.129], [-3.032, 2.736, 8.116], [-6.085, 2.742, 8.126], [-4.565, 4.821, 8.785], [-7.597, 4.788, 8.815], [-1.501, 4.794, 8.828], [-1.489, 2.927, 9.533], [-4.559, 3.019, 9.623], [-7.537, 2.932, 9.61], [-7.654, 0.976, 9.71], [-6.107, 0.061, 10.01], [-1.527, 1.033, 9.912], [-3.092, 0.097, 9.972], [-0.035, -0.011, 10.115], [-4.602, 1.11, 9.852], [-2.984, 3.289, 10.7], [-9.086, 3.181, 10.788], [-6.052, 3.295, 10.804], [-7.387, 5.723, 11.77], [-4.636, 5.673, 11.712], [-1.797, 5.487, 11.884], [-7.367, 1.357, 12.22], [-5.384, 1.538, 12.915], [-2.703, 3.558, 12.732], [-8.755, 2.635, 12.728], [-6.006, 4.566, 12.862], [-4.591, 3.238, 12.65], [-1.87, 0.478, 13.031], [-9.201, 5.695, 13.177], [-3.372, 1.764, 13.473], [-0.915, 3.937, 13.691], [-6.582, 2.857, 13.737], [-9.159, 0.864, 13.814], [-5.765, -0.208, 13.888], [-2.784, 3.466, 14.928], [-5.288, 1.469, 15.002], [-6.067, 4.507, 14.964], [-8.608, 2.492, 15.006], [-1.999, 0.435, 15.018], [-9.345, 5.527, 15.141], [-4.165, 4.761, 15.645], [-3.417, 1.723, 15.696], [-6.702, 2.752, 15.746], [-10.024, 3.756, 15.751], [-7.436, 5.839, 15.79], [-9.22, 0.738, 15.792], [-2.309, 5.067, 16.455], [-1.538, 1.986, 16.456], [-4.014, -0.054, 16.438], [-4.802, 3.021, 16.425], [-7.335, 0.987, 16.501], [-8.114, 4.045, 16.469], [-4.284, 4.66, 17.757], [-3.523, 1.592, 17.753], [-7.566, 5.677, 17.841], [-6.806, 2.614, 17.8], [-0.226, 0.566, 17.812], [-0.995, 3.638, 17.78], [-2.402, 4.92, 18.5], [-1.642, 1.859, 18.492], [-5.672, 5.961, 18.523], [-4.927, 2.885, 18.514], [-7.44, 0.838, 18.528], [-8.218, 3.901, 18.51], [-9.62, 5.187, 19.234], [-8.859, 2.126, 19.191], [-2.276, 0.085, 19.214], [-3.04, 3.151, 19.189], [-5.561, 1.113, 19.262], [-6.332, 4.176, 19.223], [-2.512, 4.766, 20.537], [-1.771, 1.708, 20.514], [-5.807, 5.821, 20.566], [-5.073, 2.74, 20.544], [-7.545, 0.695, 20.558], [-8.339, 3.755, 20.538], [-9.724, 5.063, 21.271], [-9.003, 1.949, 21.205], [-3.92, 6.063, 21.269], [-3.199, 2.982, 21.239], [-5.66, 0.974, 21.402], [-6.445, 4.05, 21.274]]}}], "notes_on_the_results": {"notes": ["in cells 1 and 2 one or more of the contact's atoms have at least four O neighbours, as in their oxide, which the mixed layer's thickness can miss; the barrier is that of this reacted interface", "in cells 1, 2 and 3 the two interfaces together hold much more O than the semiconductor's formula gives, as the search could add and remove atoms; a real contact with less O to draw on could have another barrier", "the relaxation of cells 1 and 2 stopped before it had settled, so those values aren't a fully relaxed interface's", "at electron barriers under 0.31 eV the Fermi level is inside r²SCAN's own conduction band, whose electrons may hold the barrier up", "a negative interface energy may mean that the two crystals gain by reacting, or may come from where a free chemical potential was put in its range. The barrier is that of the arrangements found, and another search could give a different one", "the search could add or remove atoms at the chemical potentials given, as if from a reservoir, and the interface energy includes what that gained; had the two crystals been their only source, with pure elements left over, the same cells would give 0.45 J/m², or less if those elements reacted in turn", "the learned potential has this contact's own cell up to 5% from r²SCAN's, so its choice of cells, and the strain energy that the interface energy rests on, are less sure", "the valence edge is the highest level on the k-mesh, without spin–orbit coupling, so the gap and the hole barrier may be a little over this method's converged values"]}, "run_times": ["structure search with the learned potential PET-MAD, 3 runs (208 to 277 atoms): 1,303 to 1,972 s each on 16 vCPUs (AMD EPYC).", "r²SCAN relaxation, 3 runs (208 to 277 atoms): 386 to 1,760 s each on 16 vCPUs (AMD EPYC, Intel Xeon).", "r²SCAN single point (208 atoms): 1,493 s on 16 vCPUs (Intel Xeon).", "r²SCAN single point, 2 runs (208 to 277 atoms): 198 to 287 s each on 16 vCPUs (AMD EPYC, Intel Xeon)."]}